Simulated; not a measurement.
{"material": "amorphous SiO₂/largely crystalline HfO₂ with an oxide layer of 50% Ba and 50% Tl, at 10.9×10¹⁴ cations/cm²", "family": "thinner and thicker dipole layers between amorphous silica and largely crystalline hafnia", "design": {"dopant": "Tl", "codopant": "Ba", "share": 50, "cations": 12}, "added_cations_1e14_per_cm2": {"Ba": 5.44, "Tl": 5.44}, "method": "Learned potentials made this structure. NEP89 quenched the two films, and PET-MAD relaxed them, and then, with every mass set to 25 u, melted the middle of the stack at 5000 K, held it at 3200 K for 4.5 ps, cooled it to 1400 K in 9 ps and then to 100 K, and relaxed it. r²SCAN at 500 eV (PAW, Γ point, dipole correction) then relaxed it for up to 12 steps, towards 0.12 eV/Å. Atoms tagged 0 stayed where the potentials put them, and those tagged 2 moved as one body. The undoped stacks' and crystalline oxides' values were calculated beforehand in the DFT code, with the same PAW files. A threshold shift is the vacuum step of a blank, which is the same stack with a layer of HfO₂, less this stack's. The blank's layer has as many cations as this one. What HSE06 adds to the blank is taken from a blank with eight. No cell was tested for whether bonds still join the silica to the hafnia.", "check_against_measurements": "At this dose the method failed its check. With La, Al and Y, mean shifts from the blank were 0.37 V off, where predicting no shift gives 0.29, though the three came out in the measured order. From the stack with no layer, which wasn't the check's zero, they were 0.20 V off. The measured values were interpolated or scaled from other doses, and the other elements and quantities are unchecked at this one. No measured shift was compared for Ba. No measured shift was compared for Tl.", "limits": "There is no silicon channel, gate metal or fixed charge, and the layer was put at the interface by hand. The potentials have no explicit long-range electrostatics. PET-MAD's energies favour large dipoles more than r²SCAN's do, so it probably exaggerates differences between layers. The slab's free faces can set its gap. The melt's height is fixed by an assumed volume for each oxide, which the added thickness mostly repeats.", "note": "This is one small glass. Its step scatters from glass to glass by 0.6 to 1.2 V, depending on the layer, so only the mean of many is a prediction. A state's shares are as the DFT code divides it among the atoms, and another division would give other shares.", "zero_of_the_shifts": "The blank only adds HfO₂ to HfO₂, which should shift nothing, yet its vacuum step lies 0.41 ± 0.05 V from that of the stack with no layer, for an unknown cause. So the zero of these shifts is unsure by about that much, and those from the blank were mostly more negative than the measured ones.", "threshold_shift_of_all_cells_V": {"mean": -1.543, "standard_error": 0.081, "cells": 124, "mean_from_the_stack_with_no_layer": -1.138}, "r2SCAN": {"vacuum_step_hafnia_less_silica_eV": 0.914, "slab_gap_eV": 1.866, "highest_filled_state_shares": {"O": 0.61, "Si": 0.0, "Hf": 0.03, "Tl": 0.34, "Ba": 0.03}, "lowest_empty_state_shares": {"O": 0.24, "Si": 0.01, "Hf": 0.01, "Tl": 0.63, "Ba": 0.11}, "threshold_shift_V": -1.926, "largest_force_left_eV_per_angstrom": 0.209, "dopants": {"Ba": {"effective_coordination_number": 4.95, "oxygen_bond_angstrom": 2.628, "share_of_its_oxygens_on_Si": 0.5, "share_of_its_oxygens_on_Hf": 0.5}, "Tl": {"effective_coordination_number": 2.51, "oxygen_bond_angstrom": 2.448, "share_of_its_oxygens_on_Si": 0.38, "share_of_its_oxygens_on_Hf": 0.54}}, "Si_O_Si_bridges": 44, "oxygens_on_one_Si": 8, "O_O_bonds": 0}, "structure_from_the_learned_potentials": {"cell_angstrom": [10.5, 10.5, 31.0], "elements": "O O Si O O O O O O Si Si O Si Si Si O O O Si O O O Si O O O Si Si O O Si O O O Si O Si O O Si O O O O O Si O Si O Si Si O O Si Si Si O O O O O Si O O O O Si Si O O O O Hf O O Hf Hf O O Hf O O O Hf O O O O O O O O O Hf O O O Hf Hf O O Hf O Hf O O Hf O Hf O Hf O O O Hf O Hf Hf O O O O O Hf Hf O Hf Hf Hf Hf O O O O O O Hf O O O O Hf O O O Tl O Ba O O Ba Tl O Ba Tl O O Tl Ba O Tl O Tl Ba Ba", "tags": "011110111000001011111011111000010110111000100010011000110110111011010101211221211111222112112222112221111222212121111222221121121111112211222222111111111111111111111", "positions_angstrom": [[4.499, 5.243, 8.135], [1.864, 2.645, 10.001], [5.849, 4.5, 11.675], [9.098, 4.83, 16.411], [1.521, 8.577, 11.078], [5.368, 9.921, 7.965], [8.221, 5.827, 14.05], [0.093, 2.21, 11.885], [6.026, 6.774, 9.589], [0.792, 3.009, 8.785], [7.914, 2.068, 6.511], [8.447, 5.785, 8.644], [2.76, 0.124, 5.771], [0.438, 2.083, 6.0], [7.509, 6.148, 9.904], [2.792, 8.955, 5.357], [0.433, 6.702, 12.419], [8.422, 7.231, 10.68], [0.681, 8.314, 12.45], [9.699, 8.988, 12.314], [7.853, 9.814, 10.775], [0.823, 3.657, 5.616], [3.102, 8.294, 10.785], [6.095, 1.032, 9.997], [7.324, 8.013, 12.843], [8.145, 2.04, 11.23], [1.617, 2.81, 11.639], [3.788, 9.513, 8.158], [1.086, 4.467, 8.066], [6.609, 2.054, 5.506], [2.963, 7.455, 6.188], [3.348, 6.899, 10.005], [4.731, 3.863, 5.881], [5.697, 3.078, 12.308], [4.586, 5.962, 9.573], [4.02, 1.155, 5.352], [0.267, 5.134, 12.516], [1.373, 8.839, 13.774], [3.958, 8.479, 12.107], [8.201, 5.135, 7.187], [9.337, 1.757, 5.758], [6.716, 5.608, 6.618], [8.652, 3.162, 14.762], [8.079, 3.522, 7.215], [2.84, 0.066, 7.39], [6.01, 0.874, 8.38], [7.175, 4.787, 10.739], [5.057, 2.26, 6.038], [9.622, 5.495, 6.417], [9.404, 2.99, 11.074], [7.195, 0.742, 11.226], [3.342, 8.028, 7.665], [1.396, 0.926, 5.31], [5.08, 5.308, 6.606], [8.429, 3.255, 16.458], [9.164, 4.747, 14.776], [7.493, 1.018, 7.701], [2.444, 2.035, 12.729], [1.601, 4.427, 11.943], [1.676, 6.366, 6.205], [4.582, 4.81, 10.709], [6.866, 6.658, 13.689], [9.846, 3.111, 9.53], [4.261, 6.503, 5.807], [3.488, 9.535, 9.748], [0.143, 4.825, 14.125], [0.707, 5.04, 6.554], [8.309, 8.52, 11.625], [0.707, 1.94, 7.582], [9.47, 4.474, 11.783], [5.08, 1.998, 7.651], [6.519, 0.472, 12.642], [9.009, 4.676, 24.151], [5.504, 10.209, 21.99], [10.43, 10.368, 19.96], [3.757, 2.09, 25.256], [7.257, 2.091, 25.258], [7.324, 10.196, 20.127], [5.506, 6.039, 25.631], [2.07, 8.936, 20.229], [5.638, 9.0, 18.208], [3.504, 6.97, 16.62], [0.197, 7.818, 19.962], [8.983, 8.887, 20.518], [0.253, 8.813, 23.875], [9.01, 3.234, 25.68], [3.757, 8.812, 23.872], [6.902, 3.286, 16.847], [0.779, 2.248, 19.569], [3.761, 6.091, 23.672], [5.485, 4.938, 22.06], [2.004, 7.448, 21.733], [7.251, 8.811, 23.873], [9.002, 9.925, 24.158], [7.255, 6.092, 23.672], [9.002, 0.791, 25.63], [6.834, 2.309, 19.84], [0.261, 6.315, 21.531], [5.505, 9.929, 24.161], [7.262, 3.562, 23.864], [2.006, 3.232, 25.674], [0.217, 1.137, 21.532], [5.464, 2.245, 21.954], [5.437, 3.645, 20.476], [8.989, 5.03, 21.918], [0.257, 6.093, 23.671], [5.51, 4.679, 24.149], [5.506, 0.794, 25.637], [0.254, 7.336, 25.261], [9.025, 10.191, 22.086], [3.756, 7.337, 25.261], [3.715, 7.723, 19.896], [9.001, 8.48, 25.685], [3.758, 4.965, 19.999], [0.431, 0.733, 18.045], [2.063, 4.928, 22.06], [7.271, 6.275, 21.507], [0.255, 2.089, 25.255], [2.005, 6.037, 25.627], [3.759, 3.561, 23.862], [2.005, 0.79, 25.628], [0.253, 0.842, 23.671], [3.807, 10.233, 20.067], [7.245, 1.155, 21.553], [7.252, 7.336, 25.262], [5.514, 7.444, 21.675], [2.079, 3.668, 20.432], [2.005, 9.924, 24.156], [5.496, 8.951, 20.245], [3.749, 6.37, 21.522], [1.952, 10.181, 21.897], [0.664, 5.088, 19.959], [9.024, 2.164, 21.501], [9.322, 2.232, 17.294], [3.763, 0.842, 23.674], [2.005, 8.48, 25.683], [3.761, 1.064, 21.569], [1.757, 9.608, 18.264], [7.253, 0.842, 23.674], [0.257, 3.562, 23.86], [5.502, 8.483, 25.69], [2.009, 4.676, 24.149], [9.006, 6.039, 25.629], [5.508, 3.236, 25.676], [5.867, 5.703, 12.826], [3.632, 2.091, 17.291], [7.398, 7.678, 19.925], [0.452, 0.81, 14.444], [9.02, 7.488, 21.908], [1.559, 1.42, 16.567], [5.925, 6.512, 17.694], [5.747, 2.396, 14.498], [6.069, 7.193, 14.952], [4.133, 0.614, 11.785], [3.72, 9.336, 16.829], [6.773, 5.1, 19.865], [1.98, 2.237, 21.865], [6.802, 9.635, 14.759], [7.068, 0.663, 17.834], [9.612, 10.086, 17.079], [0.141, 7.969, 17.148], [3.763, 2.465, 19.973], [2.2, 5.398, 17.583], [9.005, 3.814, 19.524], [3.417, 6.948, 14.12]]}, "structure_after_r2SCAN": {"cell_angstrom": [10.5, 10.5, 31.0], "elements": "O O Si O O O O O O Si Si O Si Si Si O O O Si O O O Si O O O Si Si O O Si O O O Si O Si O O Si O O O O O Si O Si O Si Si O O Si Si Si O O O O O Si O O O O Si Si O O O O Hf O O Hf Hf O O Hf O O O Hf O O O O O O O O O Hf O O O Hf Hf O O Hf O Hf O O Hf O Hf O Hf O O O Hf O Hf Hf O O O O O Hf Hf O Hf Hf Hf Hf O O O O O O Hf O O O O Hf O O O Tl O Ba O O Ba Tl O Ba Tl O O Tl Ba O Tl O Tl Ba Ba", "tags": "011110111000001011111011111000010110111000100010011000110110111011010101211221211111222112112222112221111222212121111222221121121111112211222222111111111111111111111", "positions_angstrom": [[4.499, 5.243, 8.135], [1.863, 2.698, 9.995], [5.877, 4.693, 11.828], [8.687, 4.923, 16.388], [1.427, 8.447, 10.913], [5.368, 9.921, 7.965], [8.159, 6.009, 13.985], [0.085, 2.209, 11.854], [6.016, 6.808, 9.531], [0.792, 3.009, 8.785], [7.914, 2.068, 6.511], [8.447, 5.785, 8.644], [2.76, 0.124, 5.771], [0.438, 2.083, 6.0], [7.519, 6.251, 9.901], [2.792, 8.955, 5.357], [0.654, 6.658, 12.583], [8.418, 7.426, 10.544], [0.743, 8.283, 12.388], [9.74, 8.902, 12.349], [8.009, 10.01, 10.812], [0.823, 3.657, 5.616], [3.015, 8.166, 10.673], [6.068, 1.028, 10.002], [7.285, 8.173, 12.753], [8.081, 2.232, 11.173], [1.648, 2.744, 11.639], [3.788, 9.513, 8.158], [1.086, 4.467, 8.066], [6.609, 2.054, 5.506], [2.963, 7.455, 6.188], [3.271, 6.8, 9.865], [4.731, 3.863, 5.881], [5.777, 3.322, 12.561], [4.605, 5.947, 9.573], [4.02, 1.155, 5.352], [0.319, 5.101, 12.636], [1.537, 8.963, 13.581], [3.853, 8.226, 12.012], [8.201, 5.135, 7.187], [9.337, 1.757, 5.758], [6.716, 5.608, 6.618], [8.337, 3.296, 14.69], [8.079, 3.522, 7.215], [2.84, 0.066, 7.39], [6.01, 0.874, 8.38], [7.218, 5.014, 10.911], [5.057, 2.26, 6.038], [9.622, 5.495, 6.417], [9.426, 3.058, 11.06], [7.21, 0.877, 11.237], [3.342, 8.028, 7.665], [1.396, 0.926, 5.31], [5.08, 5.308, 6.606], [7.86, 3.429, 16.314], [8.944, 4.838, 14.767], [7.493, 1.018, 7.701], [2.482, 1.839, 12.613], [1.656, 4.302, 12.181], [1.676, 6.366, 6.205], [4.658, 4.854, 10.756], [6.815, 6.908, 13.699], [9.845, 3.119, 9.504], [4.261, 6.503, 5.807], [3.484, 9.477, 9.747], [-0.028, 4.808, 14.212], [0.707, 5.04, 6.554], [8.331, 8.637, 11.596], [0.707, 1.94, 7.582], [9.588, 4.544, 11.734], [5.08, 1.998, 7.651], [6.586, 0.605, 12.663], [8.039, 5.095, 24.194], [4.523, 10.623, 22.014], [9.669, 10.655, 20.134], [2.787, 2.508, 25.3], [6.287, 2.509, 25.302], [6.351, 10.599, 20.178], [4.536, 6.457, 25.675], [1.092, 9.347, 20.329], [4.701, 9.39, 18.251], [3.105, 7.102, 16.643], [-0.792, 8.133, 19.958], [8.024, 9.301, 20.524], [-0.717, 9.231, 23.918], [8.04, 3.652, 25.724], [2.786, 9.23, 23.915], [6.288, 3.594, 16.442], [-0.162, 2.554, 19.57], [2.791, 6.509, 23.716], [4.526, 5.358, 22.088], [1.003, 7.858, 21.77], [6.281, 9.229, 23.917], [8.031, 10.343, 24.202], [6.285, 6.51, 23.716], [8.032, 1.209, 25.674], [5.847, 2.709, 19.85], [-0.724, 6.677, 21.558], [4.534, 10.347, 24.204], [6.291, 3.98, 23.908], [1.036, 3.65, 25.718], [-0.724, 1.535, 21.625], [4.507, 2.664, 21.991], [4.47, 4.059, 20.524], [8.02, 5.429, 21.927], [-0.713, 6.511, 23.715], [4.539, 5.097, 24.193], [4.536, 1.212, 25.681], [-0.716, 7.754, 25.304], [8.049, 10.604, 22.107], [2.785, 7.755, 25.304], [2.747, 8.13, 19.971], [8.031, 8.898, 25.729], [2.782, 5.362, 20.054], [-0.574, 0.963, 18.169], [1.082, 5.338, 22.083], [6.315, 6.678, 21.553], [-0.715, 2.507, 25.298], [1.035, 6.455, 25.671], [2.789, 3.979, 23.906], [1.035, 1.208, 25.671], [-0.717, 1.26, 23.715], [2.817, 10.648, 20.093], [6.286, 1.556, 21.598], [6.282, 7.754, 25.306], [4.555, 7.854, 21.722], [1.097, 4.056, 20.468], [1.035, 10.342, 24.199], [4.502, 9.342, 20.308], [2.772, 6.783, 21.578], [1.045, 10.601, 21.996], [-0.316, 5.434, 19.971], [8.076, 2.552, 21.476], [8.435, 2.365, 17.344], [2.793, 1.26, 23.717], [1.035, 8.898, 25.727], [2.8, 1.468, 21.627], [0.801, 9.837, 18.284], [6.282, 1.26, 23.718], [-0.713, 3.98, 23.904], [4.532, 8.901, 25.733], [1.039, 5.094, 24.193], [8.035, 6.457, 25.673], [4.538, 3.654, 25.719], [5.756, 5.961, 12.897], [2.607, 2.22, 17.496], [6.434, 8.073, 19.961], [0.57, 0.793, 14.301], [8.055, 7.909, 21.916], [0.55, 1.541, 16.62], [5.517, 7.014, 17.73], [5.318, 2.335, 14.517], [6.093, 7.52, 14.985], [4.216, 0.218, 12.057], [2.876, 9.485, 16.838], [5.835, 5.488, 19.887], [1.008, 2.66, 21.916], [7.324, 9.785, 15.109], [6.042, 1.083, 17.907], [8.414, 10.149, 17.709], [-0.743, 8.1, 17.539], [2.798, 2.863, 20.008], [1.789, 5.603, 17.632], [8.056, 4.155, 19.512], [3.348, 6.917, 14.177]]}, "run_times": ["melt and quench of 2 cells with the learned potential PET-MAD, 64 runs (165 atoms): 3,746 to 5,618 s each on 4 vCPUs (AMD EPYC).", "r²SCAN relaxation, 124 runs (165 atoms): 135 to 843 s each on 16 vCPUs (AMD EPYC, Intel Xeon).", "HSE06 single point, 4 runs (165 atoms): 507 to 550 s each on 16 vCPUs (AMD EPYC)."]}